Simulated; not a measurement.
{"property": "formation energy and charge levels of a defect in a 2D semiconductor or insulator", "host": "monolayer WS₂ (2H)", "formula": "WS2", "defect": "Cr on a site of W beside an adatom of H", "symbol": "Cr_W–H_ad", "series": ["Atoms on a site of W, beside an adatom of H, in monolayer WS₂, with what is put in changing", "Monolayers with Cr on the site of a cation beside H as an adatom, with the host changing"], "method": "Plane-wave PAW DFT in our DFT code, on a free-standing monolayer that repeats only in its plane, with no symmetry and no vibrations. r²SCAN+rVV10 made 136 rough relaxations in a cell of 48 sites at one k-point, from different sites, remade bonds, random moves and net spins, and from the lowest neutral shapes among 120 relaxations in the learned potential PET-MAD and in another. r²SCAN+rVV10 relaxed the lowest few at each charge in the main cell of 108 sites at Γ, and HSE06, which has no dispersion here, relaxed the lowest few of those, and each charge's shape at the next. r²SCAN+rVV10 also tried HSE06's lowest. rev-vdW-DF2 relaxed only r²SCAN+rVV10's lowest, or failing that HSE06's. Each of these three functionals has its own lattice, which is held. Forces were brought under 0.025 eV/Å. The charges from −2 to +2 were tried. The screened hybrid is a single point on HSE06's structure. It is r²SCAN with a share of exact exchange that follows the sheet's calculated screening, from 7% at short range to 100% at long range. Spin–orbit coupling is only in the values that name it, which are single points with any moment along the normal. Each listed charge's lowest state in the main cell was tested by our DFT code's search for lower electronic states. A charged cell is corrected to a lone defect by our own form of the dielectric-slab correction (after Komsa and others, Phys. Rev. X 4, 031044), with r²SCAN+rVV10's static polarisabilities and the far atoms' potentials.", "lab_check_and_known_error": "This kind missed its lab check for levels, sites and ionisation energies, and passed it for the type of doping. The levels were measured by tunnelling in Mo and W dichalcogenides on substrates, while these sheets are free, and are themselves uncertain by 0.1 to 0.35 eV. With spin–orbit shifts added, HSE06's one-electron levels missed 21 measured depths by 0.30 eV on average (14% of the gap, against a mark of 10%), mostly by being shallower, and ordered 87% of clearly different pairs rightly. Its charge transition levels missed 12 by 0.29 eV (15%), the screened hybrid's by 0.27 (14%), and both ordered only 55% rightly. HSE06 had the measured type of doping in 24 of 26 cases, and the site, shape or spin in 10 of 14, some of them measured on thicker crystals, and two hosts' ionisation energies missed by 3% on average. Before doubtful measurements were set aside those were 25 of 29, 10 of 15 and, for three hosts, 6%. No formation energy was checked against a measurement. In r²SCAN+rVV10, and mostly in Mo and W dichalcogenides, a cell about twice as large moved formation energies and levels by 0.02 eV on average (under 1% of the mean energy or gap), though a shallow carrier's can move by 0.2. In that functional VASP repeated 49 formation energies to 0.02 eV on average (0.7% of their mean size), and 99 levels to under 0.01 eV (0.3% of the gap). In 59 cases from across this kind, a search with three times the starts found an HSE06 state that was over 0.1 eV lower (4% of a typical gap) at 10 of 195 charges, by up to 0.85 eV, though at none in a Mo or W dichalcogenide.", "definitions": "A defect counts as named while its guests stay near their sites and no other atom leaves its own by most of a bond. Other defects of the same atoms, such as swaps, weren't searched in full. Charge transition levels are thermodynamic, between the lowest shapes and spins found at each charge, and include the weakly screened energy of charging a sheet in vacuum. Of the band gaps, only the screened hybrid's and G₀W₀'s have that energy too, so a level just beyond another method's edge (a negative depth) can be inside a free sheet's gap. The screened hybrid's depths can be a few tenths of an eV too large, as its gap is mostly wider than G₀W₀'s and lacks spin–orbit coupling. A substrate or a dielectric would narrow the gap, and make donors and acceptors shallower. A carrier spreads over the cell if its mean weight on the outer half of the atoms is over 60% of that on all. A charge that is only such a carrier isn't counted, and a method that doesn't hold a charge has no value for its levels. A defect that is positive at mid-gap acts as a donor, and one that is negative as an acceptor, while a neutral one may still be a deep trap. There two charges are given where a level lies within 0.1 eV, and a neutral defect's spread carrier counts as given up. The screening length is 2π times the in-plane polarisability. One-electron levels are Kohn–Sham eigenvalues above that method's valence band, aligned by the far atoms with no charge correction. They're among the ten bands on either side of the last filled one, less those that spread over the cell. Without spin or spin–orbit coupling each holds two electrons. HSE06's solid reservoirs have r²SCAN+rVV10's cells, which are scaled to its own minimum unless they hold layers, chains or molecules. In a limit that is rich in one of the host's elements, the monolayer sets the other's, and no further compound is considered. A method in which the monolayer is unstable against its elements has no such limits. Heights count from the bent sheet, and nearest atoms are in Å from the defect's middle, with z along the normal. Moments are Hirshfeld's. A small v is a vacancy.", "notes": ["The functionals differ over magnetic metals, and HSE06 suits them least, so formation energies from metallic Cr are less sure, though the levels don't rest on that. In HSE06, r²SCAN+rVV10 and rev-vdW-DF2 that metal has 3.2, 2.4 and 0.7 μB, and a cohesion of 2.8, 3.7 and 4.3 eV an atom.", "Cr_W–H_ad(+1) has opposed moments in HSE06, which favours them, so it may be a broken-symmetry stand-in for the true spin state. Its largest moment is 1.9 μB there, and 0.0 in r²SCAN+rVV10.", "Cr_W–H_ad(0) has opposed moments in HSE06, which favours them, so it may be a broken-symmetry stand-in for the true spin state. Its largest moment is 2.4 μB there, and 1.8 in r²SCAN+rVV10.", "In r²SCAN+rVV10 the level to the charge +2 lies well inside the valence band, and isn't listed.", "In HSE06 the level to the charge -2 lies well inside the conduction band, and isn't listed."], "host_values": {"lattice_constants_Å": {"HSE06": [3.159], "r²SCAN+rVV10": [3.17], "rev-vdW-DF2": [3.173]}, "bonds_in_HSE06_Å": {"W–S": [2.4]}, "band_gap_eV": {"HSE06": 2.36, "screened hybrid": 2.93, "r²SCAN+rVV10": 1.97, "rev-vdW-DF2": 1.86, "r²SCAN+rVV10 with spin–orbit coupling": 1.71, "G₀W₀ from r²SCAN, on HSE06's structure": 2.7}, "valence_band_from_the_vacuum_eV": {"HSE06": -6.11, "screened hybrid": -6.43, "r²SCAN+rVV10": -5.95, "rev-vdW-DF2": -5.93, "r²SCAN+rVV10 with spin–orbit coupling": -5.72}, "static_screening_length_in_r²SCAN+rVV10_Å": 37.7, "formation_energy_eV_per_formula_unit": {"HSE06": -2.74, "r²SCAN+rVV10": -2.55, "rev-vdW-DF2": -2.49}}, "formation_energy_when_neutral_eV": {"from bcc Cr, H₂ gas and bcc W": {"HSE06": 2.21, "r²SCAN+rVV10": 1.71, "rev-vdW-DF2": 1.72}, "on the two limits": "They are lower bounds, since a guest's own compounds with the host's elements may form first, which can raise them by several eV.", "W-rich, with Cr from bcc Cr and H from H₂ gas": {"HSE06": 2.21, "r²SCAN+rVV10": 1.71, "rev-vdW-DF2": 1.72}, "S-rich, with Cr from bcc Cr and H from H₂ gas": {"HSE06": -0.53, "r²SCAN+rVV10": -0.84, "rev-vdW-DF2": -0.77}}, "energy_to_part_it_into_its_two_neutral_defects_eV": {"HSE06": 1.36, "r²SCAN+rVV10": 1.05, "rev-vdW-DF2": 0.72}, "charge_with_the_Fermi_level_at_mid_gap": {"HSE06": "0", "screened hybrid": "0", "r²SCAN+rVV10": "0", "rev-vdW-DF2": "0"}, "charges_stable_within_the_gap": {"HSE06": [1, 0, -1], "screened hybrid": [1, 0, -1]}, "charge_transition_levels": [{"transition": "(+1/0)", "from_the_vacuum_eV": {"HSE06": -5.96, "screened hybrid": -5.89, "r²SCAN+rVV10": -5.76, "rev-vdW-DF2": -5.54, "r²SCAN+rVV10 with spin–orbit coupling": -5.76}, "above_the_valence_band_eV": {"HSE06": 0.16, "screened hybrid": 0.54, "r²SCAN+rVV10": 0.19, "rev-vdW-DF2": 0.39, "r²SCAN+rVV10 with spin–orbit coupling": -0.04}, "below_the_conduction_band_eV": {"HSE06": 2.2, "screened hybrid": 2.39, "r²SCAN+rVV10": 1.78, "rev-vdW-DF2": 1.47, "r²SCAN+rVV10 with spin–orbit coupling": 1.75}}, {"transition": "(0/-1)", "from_the_vacuum_eV": {"HSE06": -4.37, "screened hybrid": -4.31, "r²SCAN+rVV10": -4.24, "rev-vdW-DF2": -4.09, "r²SCAN+rVV10 with spin–orbit coupling": -4.24}, "above_the_valence_band_eV": {"HSE06": 1.74, "screened hybrid": 2.12, "r²SCAN+rVV10": 1.71, "rev-vdW-DF2": 1.83, "r²SCAN+rVV10 with spin–orbit coupling": 1.48}, "below_the_conduction_band_eV": {"HSE06": 0.62, "screened hybrid": 0.8, "r²SCAN+rVV10": 0.26, "rev-vdW-DF2": 0.03, "r²SCAN+rVV10 with spin–orbit coupling": 0.23}}], "agreement_of_the_methods": "HSE06, r²SCAN+rVV10 and rev-vdW-DF2 agree on the sign of the formation energy from the elements, and span 0.50 eV, or 23% of the largest. HSE06, screened hybrid, r²SCAN+rVV10 and rev-vdW-DF2 agree on its charge at mid-gap. From the vacuum, the 4 functionals' (+1/0) levels span 0.42 eV, or 18% of HSE06's gap. From the vacuum, the 4 functionals' (0/-1) levels span 0.28 eV, or 12% of HSE06's gap.", "states": [{"charge": 1, "method": "HSE06", "net_spin_μB": 0, "structure": "One Cr lies 0.08 Å sideways from a site of W, with 6 S at 2.30, 2.33 (×4) and 2.37 Å and 6 W at 3.11 (×2), 3.17 (×2) and 3.30 (×2) Å. One H lies 1.19 Å beyond the sheet's outer plane of atoms, in line with a site of S along the normal, with 1 S at 1.35 Å. The Cr and the H are 3.30 Å apart.", "largest_moments_μB": ["Cr 1.85", "W -0.22", "W -0.22", "W -0.19", "W -0.19", "W -0.17", "W -0.17"], "Bader_charges_e": ["Cr +1.20", "H +0.10"], "one_electron_levels_in_the_gap_eV": {"HSE06": ["1.41 (×2): up, empty, 50% on W, 34% on S, 16% on Cr", "1.71: up, empty, 44% on W, 35% on S, 20% on Cr", "2.34: up, empty, 40% on Cr, 39% on S, 16% on W, 5% on H"], "r²SCAN+rVV10 with spin–orbit coupling": ["1.12 (×2): empty", "1.25 (×2): empty", "1.39 (×2): empty"]}, "charge_correction_eV": 0.82, "nearest_atoms": ["Cr 0.81 0.47 0.03", "H -0.81 -0.47 2.75", "S -0.78 -0.45 1.40", "S -0.79 -0.46 -1.44", "S 0.76 2.24 1.54", "S 0.75 2.22 -1.51", "S 2.32 -0.47 1.54", "S 2.30 -0.46 -1.50", "W 3.92 0.43 0.01", "W 2.33 3.18 0.01", "W -0.83 3.18 0.01", "W 2.33 -2.31 0.01", "W -2.48 0.45 0.01", "W -0.85 -2.38 0.01", "S -2.42 2.27 1.57", "S 0.75 -3.24 1.57", "S -2.44 -3.24 1.58", "S -4.02 -0.49 1.58"], "next_states_found": [{"higher_by_eV": {"HSE06": 0.24}, "net_spin_μB": 2, "structure": "One Cr lies 0.18 Å along the normal and 0.21 Å sideways from a site of W, with 6 S at 2.28, 2.31 (×2), 2.34, 2.38 and 2.92 Å and 6 W at 3.00, 3.03, 3.14, 3.22, 3.39 and 3.43 Å. One H lies 1.12 Å beyond the sheet's outer plane of atoms, leaning from its nearest atom, with 1 S at 1.35 Å. The Cr and the H are 4.27 Å apart."}, {"higher_by_eV": {"HSE06": 0.43}, "net_spin_μB": 2, "structure": "One Cr lies 0.19 Å along the normal and 0.22 Å sideways from a site of W, with 5 S at 2.27, 2.31 (×2), 2.35 and 2.39 Å and 6 W at 2.99, 3.03, 3.14, 3.23, 3.40 and 3.45 Å. From it, that site's other neighbours are 1 S at 3.21 Å. One H lies 1.92 Å along the normal and 0.86 Å sideways from a site of W, with 1 S at 1.35 Å. The Cr and the H are 2.40 Å apart."}]}, {"charge": 0, "method": "HSE06", "net_spin_μB": 1, "structure": "One Cr lies 0.14 Å along the normal and 0.16 Å sideways from a site of W, with 6 S at 2.30 (×3), 2.35 (×2) and 2.83 Å and 6 W at 3.04 (×2), 3.17 (×2) and 3.34 (×2) Å. One H lies 1.08 Å beyond the sheet's outer plane of atoms, leaning from its nearest atom, with 1 S at 1.36 Å. The Cr and the H are 4.19 Å apart.", "largest_moments_μB": ["Cr 2.37", "W -0.20", "W -0.20", "W -0.13", "W -0.13", "W -0.13", "W -0.13"], "Bader_charges_e": ["Cr +1.20", "H +0.03"], "one_electron_levels_in_the_gap_eV": {"HSE06": ["1.70: up, empty, 43% on W, 37% on S, 19% on Cr", "1.82: up, empty, 53% on W, 32% on S, 15% on Cr", "0.12: down, filled, 51% on W, 40% on S, 9% on Cr"], "r²SCAN+rVV10 with spin–orbit coupling": ["1.21: empty", "1.28: empty", "1.64: empty"]}, "nearest_atoms": ["Cr 1.34 0.77 -0.13", "H -1.34 -0.77 2.70", "S -0.48 -0.27 1.77", "S -0.33 -0.19 -1.39", "S 1.20 2.54 -1.59", "S 2.80 -0.23 -1.59", "S 1.22 2.47 1.49", "S 2.75 -0.18 1.49", "S -1.99 -3.00 1.61", "S -3.59 -0.23 1.61", "W 4.38 0.69 -0.04", "W 2.79 3.45 -0.04", "W -1.99 0.69 0.09", "W -0.40 -2.07 0.09", "W 2.78 -2.04 0.01", "W -0.38 3.43 0.01", "S 1.23 -2.96 1.60", "S -1.95 2.54 1.60", "W -3.55 -2.05 0.04"], "next_states_found": [{"higher_by_eV": {"HSE06": 0.19}, "net_spin_μB": 1, "structure": "One Cr lies 0.15 Å along the normal and 0.16 Å sideways from a site of W, with 5 S at 2.30 (×3) and 2.36 (×2) Å and 6 W at 3.04 (×2), 3.17 (×2) and 3.35 (×2) Å. From it, that site's other neighbours are 1 S at 3.10 Å. One H lies 1.93 Å along the normal and 0.82 Å sideways from a site of W, with 1 S at 1.35 Å. The Cr and the H are 2.32 Å apart. Its moments are opposed (a broken-symmetry state), so this isn't a true gap between multiplets."}, {"higher_by_eV": {"HSE06": 0.48}, "net_spin_μB": 1, "structure": "One Cr lies 0.19 Å sideways from a site of W, with 6 S at 2.29, 2.31 (×2) and 2.35 (×3) Å and 6 W at 3.01, 3.06, 3.10, 3.26, 3.33 and 3.43 Å. One H lies 1.17 Å beyond the sheet's outer plane of atoms, in line with a site of S along the normal, with 1 S at 1.35 Å. The Cr and the H are 3.36 Å apart. Its moments are opposed (a broken-symmetry state), so this isn't a true gap between multiplets."}]}, {"charge": -1, "method": "HSE06", "net_spin_μB": 2, "structure": "One Cr lies 0.16 Å along the normal and 0.28 Å sideways from a site of W, with 6 S at 2.28, 2.31 (×2), 2.33, 2.40 and 2.87 Å and 6 W at 2.94, 3.01, 3.08, 3.32, 3.35 and 3.53 Å. One H lies 1.07 Å beyond the sheet's outer plane of atoms, leaning from its nearest atom, with 1 S at 1.36 Å. The Cr and the H are 4.22 Å apart.", "largest_moments_μB": ["Cr 2.50", "W -0.14", "W -0.12", "W -0.11", "W 0.08", "W -0.08", "S -0.06"], "Bader_charges_e": ["Cr +1.22", "H +0.00"], "one_electron_levels_in_the_gap_eV": {"HSE06": ["1.02: up, filled, 50% on W, 38% on S, 12% on Cr", "2.03: up, empty, 51% on W, 31% on S, 18% on Cr", "0.26: down, filled, 56% on W, 37% on S, 8% on Cr", "0.57: down, filled, 55% on W, 38% on S, 7% on Cr"], "r²SCAN+rVV10 with spin–orbit coupling": ["0.11: filled", "0.37: filled", "0.96: filled", "1.48: empty"]}, "charge_correction_eV": 0.76, "nearest_atoms": ["Cr 1.39 0.73 -0.14", "H -1.39 -0.73 2.68", "S -0.56 -0.22 1.74", "S -0.41 -0.13 -1.35", "S 2.79 -0.27 -1.64", "S 1.11 2.46 1.49", "S 1.09 2.52 -1.57", "S 2.73 -0.19 1.49", "S -2.07 -2.97 1.60", "S -3.70 -0.21 1.62", "W 4.33 0.68 -0.05", "W 2.68 3.44 -0.03", "W -0.48 -2.04 0.08", "W -2.13 0.74 0.09", "W 2.72 -2.04 0.00", "W -0.53 3.44 0.02", "S 1.14 -2.93 1.58", "S -2.08 2.58 1.61", "S 4.27 2.53 -1.59", "W -3.64 -2.03 0.04"], "next_states_found": [{"higher_by_eV": {"HSE06": 0.17}, "net_spin_μB": 2, "structure": "One Cr lies 0.17 Å along the normal and 0.28 Å sideways from a site of W, with 5 S at 2.27, 2.30, 2.32 (×2) and 2.43 Å and 6 W at 2.94, 3.01, 3.07, 3.33 (×2) and 3.54 Å. From it, that site's other neighbours are 1 S at 3.13 Å. One H lies 1.83 Å along the normal and 0.77 Å sideways from a site of W, with 1 S at 1.36 Å. The Cr and the H are 2.29 Å apart."}, {"higher_by_eV": {"HSE06": 0.67}, "net_spin_μB": 4, "structure": "One Cr lies 0.22 Å along the normal and 0.39 Å sideways from a site of W, with 5 S at 2.27, 2.31, 2.34, 2.36 and 2.38 Å and 5 W at 2.87, 2.90, 3.22, 3.29 and 3.59 Å. From it, that site's other neighbours are 1 S at 3.02 Å. One H lies 1.10 Å beyond the sheet's outer plane of atoms, leaning from its nearest atom, with 1 S at 1.35 Å. The Cr and the H are 4.36 Å apart."}]}], "lowest_neutral_shapes_of_the_search": [{"method": "r²SCAN+rVV10, roughly, in the small cell", "above_the_lowest_eV": 0.0, "net_spin_μB": 1, "structure": "One Cr lies 0.13 Å along the normal and 0.14 Å sideways from a site of W, with 6 S at 2.30 (×3), 2.34 (×2) and 2.80 Å and 6 W at 3.05 (×2), 3.17 (×2) and 3.32 (×2) Å. One H lies 1.07 Å beyond the sheet's outer plane of atoms, leaning from its nearest atom, with 1 S at 1.36 Å. The Cr and the H are 4.16 Å apart."}, {"method": "r²SCAN+rVV10, roughly, in the small cell", "above_the_lowest_eV": 0.21, "net_spin_μB": 1, "structure": "One Cr lies 0.14 Å along the normal and 0.15 Å sideways from a site of W, with 5 S at 2.30 (×3) and 2.35 (×2) Å and 6 W at 3.05 (×2), 3.17 (×2) and 3.33 (×2) Å. From it, that site's other neighbours are 1 S at 3.07 Å. One H lies 1.89 Å along the normal and 0.80 Å sideways from a site of W, with 1 S at 1.36 Å. The Cr and the H are 2.26 Å apart."}, {"method": "r²SCAN+rVV10, roughly, in the small cell", "above_the_lowest_eV": 0.46, "net_spin_μB": 1, "structure": "One Cr lies 0.18 Å sideways from a site of W, with 6 S at 2.29 (×2), 2.33, 2.35 (×2) and 2.37 Å and 6 W at 3.01, 3.06, 3.11, 3.26, 3.33 and 3.44 Å. One H lies 1.17 Å beyond the sheet's outer plane of atoms, in line with a site of S along the normal, with 1 S at 1.36 Å. The Cr and the H are 3.38 Å apart."}, {"method": "r²SCAN+rVV10, roughly, in the small cell", "above_the_lowest_eV": 0.69, "net_spin_μB": 3, "structure": "One Cr lies 0.19 Å along the normal and 0.32 Å sideways from a site of W, with 5 S at 2.25, 2.28, 2.33 (×2) and 2.42 Å and 6 W at 2.90, 3.01, 3.04, 3.39 (×2) and 3.60 Å. From it, that site's other neighbours are 1 S at 2.95 Å. One H lies 1.10 Å beyond the sheet's outer plane of atoms, leaning from its nearest atom, with 1 S at 1.36 Å. The Cr and the H are 4.31 Å apart."}], "run_times": ["r²SCAN+rVV10 single point in our DFT code (48 atoms): 13 s on 4 vCPUs (AMD EPYC).", "r²SCAN+rVV10 rough relaxations of the search, up to eight in turn, in our DFT code, 23 runs (49 atoms): 53 to 1,735 s each on 4 vCPUs (AMD EPYC, Intel Xeon).", "relaxations with a learned potential, and not DFT (49 atoms): 10 s on one shared H100.", "relaxations with the learned potential PET-MAD, and not DFT (49 atoms): 92 s on 16 vCPUs (Intel Xeon).", "r²SCAN+rVV10 single point in our DFT code, 6 runs (108 to 109 atoms): 25 to 113 s each on 16 vCPUs (AMD EPYC).", "r²SCAN+rVV10 relaxation in our DFT code, 16 runs (109 atoms): 40 to 410 s each on 16 vCPUs (AMD EPYC, Intel Xeon).", "HSE06 single point in our DFT code (108 atoms): 15 s on one H200.", "HSE06 relaxation in our DFT code, 9 runs (109 atoms): 12 to 19 s each on one H200.", "HSE06 relaxation in our DFT code, 6 runs (109 atoms): 369 to 3,159 s each on 16 vCPUs (AMD EPYC, Intel Xeon).", "HSE06 search for a lower electronic state in our DFT code, 4 runs (109 atoms): 3,551 to 4,731 s each on 16 vCPUs (AMD EPYC 9755).", "HSE06 search for a lower electronic state in our DFT code (109 atoms): 2,792 s on 32 vCPUs (Intel Xeon).", "r²SCAN+rVV10 search for a lower electronic state in our DFT code, 4 runs (109 atoms): 343 to 1,099 s each on 16 vCPUs (Intel Xeon, Intel Xeon 6975P-C, Intel Xeon Platinum 8488C).", "screened hybrid single point in our DFT code (108 atoms): 26 s on one H100.", "screened hybrid single point with a search for a lower electronic state in our DFT code, in which at least one calculation stopped for want of memory, 4 runs (109 atoms): 3,819 to 5,879 s each on 16 vCPUs (AMD EPYC 9755, Intel Xeon, Intel Xeon 6975P-C).", "screened hybrid single point with a search for a lower electronic state in our DFT code, 4 runs (109 atoms): 1,205 to 5,526 s each on 60 vCPUs (AMD EPYC, Intel Xeon).", "rev-vdW-DF2 single point in our DFT code (108 atoms): 22 s on 16 vCPUs (AMD EPYC).", "rev-vdW-DF2 relaxation with a search for a lower electronic state in our DFT code, 4 runs (109 atoms): 53 to 322 s each on 16 vCPUs (AMD EPYC, AMD EPYC 9755).", "r²SCAN+rVV10 spin–orbit single point in our DFT code (108 atoms): 12 s on one H200.", "r²SCAN+rVV10 spin–orbit single point with a search for a lower electronic state in our DFT code, 4 runs (109 atoms): 308 to 837 s each on 32 vCPUs (AMD EPYC, Intel Xeon)."]}